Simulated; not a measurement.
{"formula": "SrTiSiO5", "space_group": "C2/c", "property": "point defect", "of": {"defect": "Ti vacancy"}, "method": {"name": "r²SCAN supercell at one k-point, searched from several starting structures in PBEsol, corrected for its size, and set against HSE06's band edges", "program": "VASP 6.6.1, with our DFT code for the band edges and the permittivity, and pydefect 0.10.1 for the correction"}, "notes": ["Charges from +4 to −4 were calculated, in a supercell of 80 atoms whose images lie 10.0 Å apart. There, at one mean-value k-point, away from Γ, VASP relaxed 77 defect structures with PBEsol, and then, with r²SCAN, the best at each charge that the defect held. A relaxation stops, often at its first step in the second functional, once it is predicted to gain under 4 meV more in the first or 8 meV in the second, and that gain is counted. One that runs out of steps may have up to 50 meV left. The size correction (after Kumagai and Oba) uses a static permittivity of 15 to over 200 by axis.", "The remaining notes are on the crystal's structure and ground state.", "In a wide-gap oxide of Ti, V, Nb, Ta, Mo or W, the gap in r²SCAN is typically 0 to 15% below the measured edge of absorption, by our tests."], "caution": "Some of these results are doubtful; see the notes after them.", "values": {"host_band_gap_eV": 4.52, "stable_charges": [3, 2, 1, 0, -4], "further_charges_may_be_stable": true, "transition_levels": [{"charges": "+3/+2", "above_valence_band_eV": 1.16, "below_conduction_band_eV": 3.36}, {"charges": "+2/+1", "above_valence_band_eV": 1.42, "below_conduction_band_eV": 3.1}, {"charges": "+1/0", "above_valence_band_eV": 2.06, "below_conduction_band_eV": 2.46}, {"charges": "0/-4", "above_valence_band_eV": 2.09, "below_conduction_band_eV": 2.43}], "formation_energy_with_fermi_level_at_valence_band_top_eV": {"+3": null, "+2": null, "+1": 4.23, "0": 6.3, "-1": 8.41, "-2": null, "-4": 14.65}, "formation_energy_with_fermi_level_in_mid_gap_eV": 5.61, "growth_for_these_energies": {"favours_the_defect": "most", "chemical_potentials_from_elements_at_0_K_eV": {"Ti": -7.92}, "in_equilibrium_with": ["O₂ gas at 1000 K and 1 bar", "solid SrSiO₃ from the Materials Project", "solid Sr₄Ti₅Si₄O₂₂ from the Materials Project"]}, "opposite_growth": {"chemical_potentials_from_elements_at_0_K_eV": {"Ti": -1.29}, "in_equilibrium_with": ["solid SrSiO₃ from the Materials Project", "solid Sr₄Ti₅Si₄O₂₂ from the Materials Project", "solid Ti₅Si₃O (structure by analogy)", "solid Sr₂Ti₁₃O₂₂ (structure by analogy)"], "adds_to_formation_energy_eV": 6.64}, "unpaired_electrons": {"+3": null, "+2": null, "+1": 1, "0": 2, "-4": null}}, "structure": {"cell": {"a": 6.701, "b": 8.917, "c": 7.115, "beta": 113.64}, "sites": [["Sr", "4e", 0, 0.3314, 0.25], ["Ti", "4a", 0, 0, 0], ["Si", "4e", 0, 0.6858, 0.25], ["O", "4e", 0, 0.0611, 0.25], ["O", "8f", 0.0929, 0.2091, 0.6133], ["O", "8f", 0.1892, 0.4262, 0.9047]], "relaxed_in": "r²SCAN", "starting_structure": "a calculated one from the Alexandria database"}, "ground_state": {"method": "r²SCAN", "program": "our DFT code", "energy_above_hull_meV_per_atom": 4, "magnetic_order": "none"}, "notes_on_the_results": {"notes": ["Aligned by the mean electrostatic potential, HSE06's valence-band top lies 0.75 eV below r²SCAN's, and its conduction-band bottom 0.45 eV above r²SCAN's, whose gap is 3.31 eV with the supercell's settings. Unless it is said below, a deep level stays put while those edges move, so its depth changes by that edge's shift.", "The level (0/−4) takes more than one electron at once, but a charge between may be stable, so a negative U isn't shown.", "At a charge of −4, its 6 nearest O (at first 1.86 to 2.03 Å away) move by up to 0.5 Å outwards. At a charge of 0, with two unpaired electrons and 91% of the atoms' spin on two O, one O atom nearby moves 1.2 Å towards the site, and then has 1 O at 1.23 Å, while one other O atom moves 0.7 Å. At a charge of +1, with one unpaired electron and 78% of the atoms' spin on two O, one O atom nearby moves 1.8 Å, and then has 1 O at 1.33 Å, while one other O atom moves 1.1 Å, and 3 atoms have between them formed 2 O–O bonds of 1.33 to 1.40 Å. At a charge of +2, one O atom nearby moves 1.7 Å, into the empty site, and then has 1 O at 1.34 Å, while one other O atom moves 1.5 Å, and 3 atoms have between them formed 2 O–O bonds of 1.34 to 1.41 Å. At a charge of +3, with one unpaired electron and 73% of the atoms' spin on two O, one O atom nearby moves 1.5 Å, and then has 2 O at 1.41 to 1.57 Å, while one other O atom moves 1.4 Å towards the site, and 4 atoms have between them formed 3 O–O bonds of 1.27 to 1.57 Å.", "At a charge of −2 it or the atoms near it can rearrange, but the best such structure that was found misses being stable by 0.29 eV where it comes nearest: its 6 nearest O (at first 1.86 to 2.03 Å away) move by up to 0.5 Å outwards and 0.2 Å inwards, and two O have formed a bond of 1.47 Å.", "These energies put the crystal 4 meV per atom above its competing phases of other formulas, which is within the functional's error, so it is taken as level with them, which narrows the chemical potentials' range or fixes them.", "No figures are given for its capture of an electron at a charge of 0, since its two charges' structures may be different orientations of the defect.", "At a charge of +2 at least one starting structure didn't settle, or rearranged the whole cell, and is left out. At a charge of −2 or above, the vacancy's holes can bond the anions around it in many ways. So further starting structures brought those anions together, or moved one towards the empty site. The most promising new structures, if any, were also relaxed in r²SCAN, and count where it finds them clearly lower. A still lower one isn't ruled out.", "Where this defect's charge is +3, +2 or +1, an atom has left its site, or a carrier lies some way off, so the defect has no clear centre. The size correction's point charge is then put at whichever of several places, among the defect's parts, makes the correction largest. One point charge describes so extended a defect only roughly, so those energies and their levels are less sure.", "A state at a charge of +4 isn't counted, since this method can't put a further, loosely held hole on the same footing as the trapped first one.", "With the Fermi level at the valence-band top, Si on Ti's site and a distant vacancy of Si together cost 3.9 eV less, so there this vacancy may turn into such a pair.", "With the Fermi level at the valence-band top, the formation energy is 12.66 eV at a charge of −3. By these runs that charge is never stable.", "O₂ is taken as no richer than at 1000 K and 1 bar, and all else is at 0 K. With the Fermi level near enough to the conduction-band bottom its energy is below zero, so it would form until it had pushed the Fermi level back.", "The size correction reaches 1.7 eV, so the energy at a charge of −4 is less sure. Each charge's spin was chosen at a k-point that splits degenerate levels, and in PBEsol unless another came close there, so a higher one may be the true one. Only the nearest neighbours are listed, so longer bonds may be left out. In such a compound of Ti, HSE06's gap may be too wide as well as too narrow, and the levels' depths err with it. The edges' error also passes into the formation energies of charged states, and of those with a shallow or localised carrier.", "Separate calculations, on this crystal or similar ones, suggest that, at a charge of +4, +3, +2, −2 or −4, the vacancy may have a lower structure than this search found. So the values that this is estimated to change most aren't given, and others may be off by some tenths of an eV. The other values and notes are for the structures that were found, which may persist behind a barrier that wasn't calculated."], "on_the_method": {"known_error": "This sort of defect wasn't checked systematically, but donors' levels deeper than 0.1 eV were 0.4 eV from measured ones on average, and anion vacancies' 0.6 eV; formation energies were 0.5 eV off for Schottky and Frenkel pairs, nearly all in halides, and a like calculation of neutral oxygen vacancies was 0.8 eV off."}}, "run_times": {"this_property": ["Our DFT code, r²SCAN single point (16 atoms, 48 k-points): 9 s on 4 vCPUs (AMD EPYC).", "Our DFT code, HSE06 single point with band energies (16 atoms, 30 k-points, bands at 5 k-points): 71 s on 16 vCPUs (AMD EPYC).", "Our DFT code, r²SCAN single point with band energies (16 atoms, 120 k-points, bands at 4 k-points): 14 s on 4 vCPUs (AMD EPYC).", "Our DFT code, r²SCAN DFPT Γ-point phonons, permittivity and Born charges with their ground state (16 atoms, 48 k-points, further k-points of its own for the field's response): 31 s on 16 vCPUs (AMD EPYC).", "Our DFT code, r²SCAN DFPT Γ-point phonons with their ground state (16 atoms, 192 k-points): 63 s on 16 vCPUs (AMD EPYC).", "pydefect, finite-size charge corrections, 86 runs: 2 to 8 s each on 4 vCPUs, summing to 5.1 min.", "Its runs, timed or not, include those on the perfect crystal, and any on an element, but not those behind its hull of competing phases."]}}